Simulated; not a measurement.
{"material": "A free film of tetragonal (P4₂/nmc) HfO2 with (100) faces, 8 layers of cations thick, at its crystal's own lattice, bare", "series": ["A free film of HfO2, about 1.5 nm thick, at its crystal's own lattice, bare. What changes is the phase and its face.", "A free film of HfO2 with faces that come from the fluorite cube's {110}, 8 layers of cations thick, at its crystal's own lattice, bare. What changes is the phase and its face.", "A free film of a compound in the phase tetragonal (P4₂/nmc) with (100) faces, 8 layers of cations thick, at its crystal's own lattice, bare. What changes is the compound.", "A free film of tetragonal (P4₂/nmc) HfO2 with (100) faces, at its crystal's own lattice, bare. What changes is the thickness.", "A free film of tetragonal (P4₂/nmc) HfO2 with (100) faces, 8 layers of cations thick, bare. What changes is the strain.", "A free film of tetragonal (P4₂/nmc) HfO2 with (100) faces, 8 layers of cations thick, at its crystal's own lattice, with both faces ended alike. What changes is the ending.", "A free film of tetragonal (P4₂/nmc) HfO2 with (100) faces, 8 layers of cations thick, at its crystal's own lattice, bare. What changes is the cell, in which a larger one allows more reconstructions."], "method": "Plane-wave PAW DFT in VASP 6.6.1, with static nuclei and a 600 eV cutoff, on a neutral periodic film of Hf16O32 with 14 Å of vacuum and a dipole correction. It was cut from the crystal's r²SCAN+rVV10 structure (indexed on a cell of 3.565, 3.565 and 5.157 Å at 90.0°, 90.0° and 90.0°), with a face of 5.157 × 7.131 Å at 90.0°. Energies are on a 2×1 k-mesh that is shifted off Γ. Levels are on a 2×2 one with Γ, which can miss a band's edge, and so are HSE06's energies, as differences from r²SCAN+rVV10's. One-shot HSE06 is HSE06's energy and levels on r²SCAN+rVV10's orbitals, without self-consistency. There is no vibrational energy, substrate or electrode. The learned potential PET-MAD, with an electrostatic term of ours, relaxed 209 arrangements of a face on 1 cut between the layers of cations, with the inside held, and then 22 whole films. It also relaxed 14 starts made from the forms that like films take at another thickness or strain, in a smaller cell or in a like compound. With steps from PET-MAD, r²SCAN+rVV10 relaxed 6 structures, and this is the lowest. The others ended +0.00, +0.96, +0.96, +1.16 and +1.23 eV from it. One that only DFT keeps may have little or no barrier against leaving its phase. No larger cell was searched, and no other phase unless this film or a like one fell into it. Every atom was free, with no symmetry. The other functionals' values are single points on that structure and on its crystal's. By our own marks, a film keeps its phase if at most a twentieth of its middle layers' bonds break, as few are new, and as vectors they lie within 0.3 Å of the crystal's on average, and keep 40% of the differences between their lengths. A bond that moves by over 1.2 Å counts as broken.", "known_errors": ["r²SCAN+rVV10's bare surface energies, as means over Wulff shapes, against 17 measured on oxides, nearly all by calorimetry on powders: 28% off on average (our mark is 25%), and 7 are too large in size; the changes between them are 79% off (mark 50%), and 37 of 49 go the right way. This missed our marks. The measurements disagree too: monoclinic ZrO2 has 3.45 J/m² by its heat of solution (Radha et al., 2009), and 1.93 by that of adsorbing water (Drazin and Castro, 2015).", "r²SCAN+rVV10's shifts of the outer atoms, against 18 from diffraction on TiO2, Al2O3, MgO and ZnO: 64% off on average (our mark is 40%), and 12 are too large in size; 16 of 18 have the right sign. This missed our marks.", "The crystals' ionisation energies in HSE06, one-shot or self-consistent, against 9 from photoemission on oxides and GaN: 7% off on average (our mark is 10%), and 3 are too large in size; the changes between them are 71% off (mark 50%), and 24 of 27 go the right way. This missed our marks.", "A search with twice the effort, from another seed, found a lower form, by over 0.02 J/m², in 0 of 40 bare films that keep their phase. The largest gain was 0.00 J/m², or 0% of their mean surface energy.", "The records give the forms so found, but a film with no such start may have missed as much.", "In PBEsol, Quantum ESPRESSO's energies for each area differ from VASP's by 1.1% on average, in 82 of our bare films.", "On average over the 348 of our bare HfO2 films that had both, one-shot HSE06 differs from self-consistent HSE06 by 0.3% in the energy for each area, +0.05 eV (+0.6%) in the ionisation energy and +0.13 eV (+2.5%) in the gap.", "Another code, our DFT code, with its own PAW files, puts the polar, antipolar and tetragonal crystals' r²SCAN+rVV10 energies over the monoclinic's within 2.1 meV per cation of VASP's, and within 3.5%."], "doubts": ["Some of these results are doubtful; see the notes after them."], "thickness_at_the_crystal's_density_nm": 1.43, "r²SCAN+rVV10_phase": "Of the 96 bonds that its middle has as cut, it has broken 12, and it has made 0 new. As vectors they lie 0.41 Å from the crystal's, and have 126% of the differences between their lengths. The coordination there is 6.4. So it has left its phase, as it was cut. Of the compound's crystals that we calculated, each turned and strained to fit, the nearest to its middle is tetragonal (P4₂/nmc), with the atoms a root-mean-square 0.22 Å off, and the next is cubic P-43m (the rhombohedral R3m phase before any strain), at 0.30 Å. That is no close fit.", "energies": {"about": "The film's energy over that of its crystal, for the area of its two faces, so it's their mean.", "excess_energy_J_per_m2": {"r²SCAN+rVV10": 1.642, "r²SCAN": 1.345, "PBEsol": 1.23, "LDA": 1.492, "one-shot HSE06": 1.176, "HSE06": 1.169, "spread_as_percent_of_the_main_value": 29}, "the_compound's_usual_phase": "monoclinic (P2₁/c)", "the_film's_energy_over_that_phase's_crystal_meV_per_cation": {"r²SCAN+rVV10": 598.8, "r²SCAN": 533.5, "PBEsol": 487.6, "LDA": 542.7, "one-shot HSE06": 492.9, "HSE06": 490.1}, "its_own_crystal's_part_of_that_meV_per_cation": {"r²SCAN+rVV10": 127.8, "r²SCAN": 147.5, "PBEsol": 134.8, "LDA": 114.6, "one-shot HSE06": 155.5, "HSE06": 154.7}}, "r²SCAN+rVV10_stress": {"about": "The film's stress beyond its crystal's, as the mean of its two faces. It's positive where a face would shrink, and x is along the cell's first axis.", "excess_stress_N_per_m": {"xx": -7.76, "yy": 10.72, "xy": -0.04}}, "levels_eV": {"the_top's_vacuum_over_the_bottom's": {"r²SCAN+rVV10": 0.0, "r²SCAN": 0.0, "PBEsol": 0.0, "LDA": 0.0, "HSE06": 0.0}, "about_the_edges": "Against the vacuum beside each face. The film's own edges are its last filled and first empty levels, wherever in the film they lie.", "the_film's_own_edges": {"r²SCAN+rVV10": {"top": {"ionisation_energy": 5.95, "electron_affinity": 1.68}, "bottom": {"ionisation_energy": 5.95, "electron_affinity": 1.68}, "gap": 4.26}, "one-shot HSE06": {"top": {"ionisation_energy": 6.71, "electron_affinity": 1.26}, "bottom": {"ionisation_energy": 6.71, "electron_affinity": 1.26}, "gap": 5.45}, "HSE06": {"top": {"ionisation_energy": 6.65, "electron_affinity": 1.33}, "bottom": {"ionisation_energy": 6.65, "electron_affinity": 1.33}, "gap": 5.31}}}, "r²SCAN+rVV10_structure": {"about": "Coordinations are Hoppe's effective ones, with their weighted bond lengths. An anion's charge is Bader's, with its hydrogens'. A face's anions are those down to 1.2 Å under its outer layer of cations.", "space_group_within_0.05_A": "P2_1/m", "its_cut_leaves_two_like_faces": true, "the_crystal": {"coordination": 6.8, "bond_A": 2.143, "bader_charge_e": 2.67, "anions": ["8 O on 4 cations at 2.21 Å, -1.34 e"]}, "layers_of_cations_from_the_top": {"coordination": [5.6, 6.6, 6.3, 6.4, 6.4, 6.3, 6.6, 5.6], "bond_A": [2.101, 2.125, 2.107, 2.115, 2.115, 2.107, 2.125, 2.101], "bader_charge_e": [2.6, 2.63, 2.64, 2.65, 2.65, 2.64, 2.63, 2.6]}, "spacings_between_them_A": [1.16, 2.468, 1.303, 2.367, 1.303, 2.468, 1.16], "their_changes_from_the_crystal's_percent": [-34.9, 38.5, -26.9, 32.8, -26.9, 38.5, -34.9], "each_face's_anions_and_any_foreign_ones_inside": {"top": ["4 O on 3 cations at 2.14 Å, -1.31 e"], "bottom": ["4 O on 3 cations at 2.14 Å, -1.31 e"]}, "cell_A": [[5.157, 0.0, 0.0], [0.0, 7.131, 0.0], [0.0, 0.0, 27.0]], "fractional_positions": {"O": "0.4545 0.5011 0.7408; 0.4545 0.0011 0.7408; 0.9863 0.5011 0.7385; 0.9863 0.0011 0.7385; 0.5063 0.2511 0.6736; 0.5063 0.7511 0.6736; 0.9890 0.2511 0.6687; 0.9890 0.7511 0.6687; 0.7931 0.0011 0.6046; 0.7931 0.5011 0.6046; 0.2767 0.0011 0.5998; 0.2767 0.5011 0.5998; 0.3568 0.7511 0.5358; 0.3568 0.2511 0.5358; 0.8401 0.7510 0.5325; 0.8401 0.2510 0.5325; 0.6590 0.5010 0.4675; 0.6590 0.0010 0.4675; 0.1423 0.5010 0.4642; 0.1423 0.0010 0.4642; 0.2225 0.2510 0.4002; 0.2225 0.7510 0.4002; 0.7061 0.2509 0.3954; 0.7061 0.7509 0.3954; 0.5103 0.0009 0.3313; 0.5103 0.5010 0.3313; 0.9929 0.0009 0.3264; 0.9929 0.5009 0.3264; 0.5130 0.7509 0.2615; 0.5130 0.2509 0.2615; 0.0448 0.7509 0.2592; 0.0448 0.2509 0.2592", "Hf": "0.2343 0.2511 0.7265; 0.2343 0.7511 0.7265; 0.7227 0.5011 0.6835; 0.7227 0.0011 0.6835; 0.0777 0.7511 0.5921; 0.0777 0.2511 0.5921; 0.5577 0.0011 0.5438; 0.5577 0.5011 0.5438; 0.9415 0.2510 0.4562; 0.9415 0.7510 0.4562; 0.4215 0.0010 0.4079; 0.4215 0.5010 0.4079; 0.7766 0.7510 0.3165; 0.7766 0.2509 0.3165; 0.2650 0.0009 0.2735; 0.2650 0.5009 0.2735"}}, "notes_on_the_results": {"doubts": ["This film has left the phase that it was cut from, so its values are those of what it became, and its energy for each area isn't that phase's surface energy. "]}, "run_times": ["a crystal's r²SCAN+rVV10 relaxation in VASP, with steps from PET-MAD, 6 runs (12 atoms): 264 to 519 s each on 8 vCPUs (AMD EPYC).", "a search of the faces with the learned potential PET-MAD, 2 runs (48 atoms): 226 to 568 s each on 16 vCPUs (AMD EPYC, Intel Xeon).", "a film's r²SCAN+rVV10 relaxation in VASP, with steps from PET-MAD, 7 runs (48 atoms): 690 to 2,227 s each on 16 vCPUs (AMD EPYC, Intel Xeon).", "relaxations with the learned potential PET-MAD, 2 runs (48 atoms): 96 to 108 s each on 8 vCPUs (AMD EPYC).", "a film's single points in VASP, in r²SCAN+rVV10, r²SCAN, PBEsol and the LDA, with Bader's charges by critic2 (48 atoms): 603 s on 16 vCPUs (AMD EPYC).", "a film's one-shot HSE06 single point in VASP, after one in r²SCAN+rVV10 (48 atoms): 631 s on 16 vCPUs (AMD EPYC).", "a film's HSE06 single point in VASP, after one in r²SCAN+rVV10 (48 atoms): 2,950 s on 32 vCPUs (AMD EPYC).", "a crystal's single points in VASP, in r²SCAN+rVV10, r²SCAN, PBEsol and the LDA, with Bader's charges by critic2, 2 runs (12 atoms): 150 to 288 s each on 8 vCPUs (AMD EPYC).", "a crystal's one-shot HSE06 single point in VASP, after one in r²SCAN+rVV10, 3 runs (12 atoms): 135 to 212 s each on 8 vCPUs (AMD EPYC).", "a crystal's HSE06 single point in VASP, after one in r²SCAN+rVV10, 3 runs (12 atoms): 583 to 969 s each on 32 vCPUs (AMD EPYC).", "a crystal's r²SCAN+rVV10 relaxation in VASP, with steps from PET-MAD, 3 runs (12 to 24 atoms): 415 to 482 s each on 16 vCPUs (AMD EPYC).", "a crystal's single points in VASP, in r²SCAN+rVV10, r²SCAN, PBEsol and the LDA, with Bader's charges by critic2 (12 atoms): 176 s on 16 vCPUs (AMD EPYC)."]}